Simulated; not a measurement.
{"formula": "(XeF2)(IF5)", "space_group": "I4/m", "property": "Bader charges", "method": {"name": "r²SCAN+rVV10, with Bader's analysis of the density", "program": "our DFT code", "known_error": "In our tests on over 100 crystals, our DFT code's and VASP's mean charges of an element differed by 0.01 e in the median, and by about 0.3 e at most, in perchlorates, where our DFT code's match a calculation with all the electrons."}, "notes": ["A Bader charge is not an oxidation state: in a salt it's usually smaller, and in an alloy it also counts how the atoms share the space.", "Our own script averages the atoms' charges, and gives any maximum of the density on a bond between two like atoms of a non-metal or metalloid to those atoms.", "The values leave out spin–orbit coupling.", "The remaining notes are on the crystal's structure and ground state.", "In a crystal of molecules, the gap in r²SCAN+rVV10 was typically 35 to 45% narrower than by G₀W₀ in our tests."], "values": {"mean_charges_e": {"Xe": 1.27, "I": 3.2, "F": -0.64}, "mean_basin_volumes_Å3": {"Xe": 32.1, "I": 12.6, "F": 14.7}}, "structure": {"cell": {"a": 7.468, "c": 10.64}, "sites": [["Xe", "4c", 0, 0.5, 0], ["I", "4e", 0, 0, 0.2082], ["F", "4e", 0, 0, 0.3817], ["F", "8h", 0.1033, 0.2488, 0], ["F", "16i", 0.0643, 0.7573, 0.2387]], "relaxed_in": "r²SCAN+rVV10", "starting_structure": "a measured one from the Crystallography Open Database"}, "ground_state": {"method": "r²SCAN+rVV10", "program": "our DFT code", "energy_above_hull_meV_per_atom": 0, "magnetic_order": "none"}, "notes_on_the_results": {"notes": ["The remaining notes are on the crystal's structure and ground state.", "Its volume ends 7% smaller than in the measured structure from which it began. The calculation leaves out thermal and zero-point expansion."]}, "run_times": {"this_property": ["Our DFT code, r²SCAN+rVV10 single point with Bader charges (18 atoms, 5×5×5 k-mesh): 16 s on 16 vCPUs (Intel Xeon)."]}}